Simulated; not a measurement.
{"series": "Fluorite oxides, in a cell of 32 formula units, stress-free", "what_changes": "the host", "about": "These values are gathered from the members' own records, and the series may have further members that aren't given here. A pair of members is compared in the methods that have both. The methods disagree on it if two put it in opposite orders, each by more than any stated margin, and it's otherwise too close to tell if one is within that margin. Signs are counted likewise. A percentage is null where the mean size is within the margin. Agreement between methods doesn't show that they're right.", "quantities": [{"quantity": "the monoclinic (P2₁/c) phase's energy over the polar phase's, in meV per formula unit", "methods_and_checks": ["DFT, from structures that the learned potential PET-MAD proposed. Each semilocal functional has its own relaxations, and any other method is a single point on those of r²SCAN+rVV10. The nearest checks against measurements follow, for r²SCAN+rVV10. The tetragonal phase's energy over the monoclinic's at 0 K, against the heats of that change in hot HfO2 and ZrO2: 28% too high on 2 values (mark 30%); the change is 98% off. This missed our marks. Whether the dopants with which one lab found a high remanent polarisation (Y, La, Sr, Ba, Nd, Sm and Er) favour polar over monoclinic HfO2, at 6.25%, more than those with a low one (Al, Ga, In, Mg, Co and Ni): 42 of 42 pairs go the right way. This met our marks. The order within either group wasn't tested. Which way HfO2's phases move with more Y, Sr, Ba, Mg or Ce, against experiment: 5 of 6 go the right way. This met our marks. The wrong one is Mg's."], "members": [{"member": "HfO2", "r²SCAN+rVV10": -44.2, "r²SCAN": -61.7, "PBEsol": -60.8, "LDA": -49.6, "HSE06": -69.3, "RPA@r²SCAN": -45.1}, {"member": "Hf0.75Zr0.25O2", "r²SCAN+rVV10": -41.5, "r²SCAN": -58.7, "PBEsol": -58.6, "LDA": -46.8, "HSE06": -67.5}, {"member": "Hf0.5Zr0.5O2", "r²SCAN+rVV10": -38.9, "r²SCAN": -55.7, "PBEsol": -56.4, "LDA": -44.2, "HSE06": -65.6}, {"member": "Hf0.25Zr0.75O2", "r²SCAN+rVV10": -36.4, "r²SCAN": -52.9, "PBEsol": -54.5, "LDA": -41.7, "HSE06": -63.9}, {"member": "ZrO2", "r²SCAN+rVV10": -34.2, "r²SCAN": -50.4, "PBEsol": -52.7, "LDA": -39.5, "HSE06": -62.7, "RPA@r²SCAN": -39.3}], "agreement": {"margin": 2.0, "all methods": {"on_each_member's_sign": {"agree": 5, "disagree": 0}, "on_each_pair's_order": {"agree": 6, "disagree": 0, "too_close_to_tell": 4}}, "r²SCAN against r²SCAN+rVV10": {"on_each_member's_sign": {"agree": 5, "disagree": 0}, "on_each_pair's_order": {"agree": 10, "disagree": 0}, "mean_difference": -16.8, "mean_absolute_difference_as_percent_of_the_mean_size": 43.1, "mean_absolute_difference_in_changes_between_members_as_percent_of_their_mean_size": 13.1}, "PBEsol against r²SCAN+rVV10": {"on_each_member's_sign": {"agree": 5, "disagree": 0}, "on_each_pair's_order": {"agree": 8, "disagree": 0, "too_close_to_tell": 2}, "mean_difference": -17.6, "mean_absolute_difference_as_percent_of_the_mean_size": 45.0, "mean_absolute_difference_in_changes_between_members_as_percent_of_their_mean_size": 19.1}, "LDA against r²SCAN+rVV10": {"on_each_member's_sign": {"agree": 5, "disagree": 0}, "on_each_pair's_order": {"agree": 10, "disagree": 0}, "mean_difference": -5.32, "mean_absolute_difference_as_percent_of_the_mean_size": 13.6, "mean_absolute_difference_in_changes_between_members_as_percent_of_their_mean_size": 0.8}, "HSE06 against r²SCAN+rVV10": {"on_each_member's_sign": {"agree": 5, "disagree": 0}, "on_each_pair's_order": {"agree": 6, "disagree": 0, "too_close_to_tell": 4}, "mean_difference": -26.8, "mean_absolute_difference_as_percent_of_the_mean_size": 68.5, "mean_absolute_difference_in_changes_between_members_as_percent_of_their_mean_size": 33.1}, "RPA@r²SCAN against r²SCAN+rVV10": {"on_each_member's_sign": {"agree": 2, "disagree": 0}, "on_each_pair's_order": {"agree": 1, "disagree": 0}, "mean_difference": -3.0, "mean_absolute_difference_as_percent_of_the_mean_size": 7.7, "mean_absolute_difference_in_changes_between_members_as_percent_of_their_mean_size": 42.0}}}, {"quantity": "the tetragonal (P4₂/nmc) phase's energy over the polar phase's, in meV per formula unit", "methods_and_checks": ["DFT, from structures that the learned potential PET-MAD proposed. Each semilocal functional has its own relaxations, and any other method is a single point on those of r²SCAN+rVV10. The nearest checks against measurements follow, for r²SCAN+rVV10. The tetragonal phase's energy over the monoclinic's at 0 K, against the heats of that change in hot HfO2 and ZrO2: 28% too high on 2 values (mark 30%); the change is 98% off. This missed our marks. Whether the dopants with which one lab found a high remanent polarisation (Y, La, Sr, Ba, Nd, Sm and Er) favour polar over monoclinic HfO2, at 6.25%, more than those with a low one (Al, Ga, In, Mg, Co and Ni): 42 of 42 pairs go the right way. This met our marks. The order within either group wasn't tested. Which way HfO2's phases move with more Y, Sr, Ba, Mg or Ce, against experiment: 5 of 6 go the right way. This met our marks. The wrong one is Mg's."], "members": [{"member": "HfO2", "r²SCAN+rVV10": 81.3, "r²SCAN": 82.7, "PBEsol": 75.3, "LDA": 68.3, "HSE06": 77.2, "RPA@r²SCAN": 74.4}, {"member": "Hf0.75Zr0.25O2", "r²SCAN+rVV10": 67.5, "r²SCAN": 69.4, "PBEsol": 62.8, "LDA": 53.7, "HSE06": 65.6}, {"member": "Hf0.5Zr0.5O2", "r²SCAN+rVV10": 53.9, "r²SCAN": 56.4, "PBEsol": 50.5, "LDA": 39.2, "HSE06": 54.2}, {"member": "Hf0.25Zr0.75O2", "r²SCAN+rVV10": 40.3, "r²SCAN": 43.3, "PBEsol": 38.2, "LDA": 24.6, "HSE06": 42.8}, {"member": "ZrO2", "r²SCAN+rVV10": 26.8, "r²SCAN": 30.4, "PBEsol": 26.0, "LDA": 10.1, "HSE06": 31.7, "RPA@r²SCAN": 24.3}], "agreement": {"margin": 2.0, "all methods": {"on_each_member's_sign": {"agree": 5, "disagree": 0}, "on_each_pair's_order": {"agree": 10, "disagree": 0}}, "r²SCAN against r²SCAN+rVV10": {"on_each_member's_sign": {"agree": 5, "disagree": 0}, "on_each_pair's_order": {"agree": 10, "disagree": 0}, "mean_difference": 2.48, "mean_absolute_difference_as_percent_of_the_mean_size": 4.6, "mean_absolute_difference_in_changes_between_members_as_percent_of_their_mean_size": 4.0}, "PBEsol against r²SCAN+rVV10": {"on_each_member's_sign": {"agree": 5, "disagree": 0}, "on_each_pair's_order": {"agree": 10, "disagree": 0}, "mean_difference": -3.4, "mean_absolute_difference_as_percent_of_the_mean_size": 6.3, "mean_absolute_difference_in_changes_between_members_as_percent_of_their_mean_size": 9.5}, "LDA against r²SCAN+rVV10": {"on_each_member's_sign": {"agree": 5, "disagree": 0}, "on_each_pair's_order": {"agree": 10, "disagree": 0}, "mean_difference": -14.8, "mean_absolute_difference_as_percent_of_the_mean_size": 27.4, "mean_absolute_difference_in_changes_between_members_as_percent_of_their_mean_size": 6.8}, "HSE06 against r²SCAN+rVV10": {"on_each_member's_sign": {"agree": 5, "disagree": 0}, "on_each_pair's_order": {"agree": 10, "disagree": 0}, "mean_difference": 0.34, "mean_absolute_difference_as_percent_of_the_mean_size": 5.1, "mean_absolute_difference_in_changes_between_members_as_percent_of_their_mean_size": 16.4}, "RPA@r²SCAN against r²SCAN+rVV10": {"on_each_member's_sign": {"agree": 2, "disagree": 0}, "on_each_pair's_order": {"agree": 1, "disagree": 0}, "mean_difference": -4.7, "mean_absolute_difference_as_percent_of_the_mean_size": 8.7, "mean_absolute_difference_in_changes_between_members_as_percent_of_their_mean_size": 8.1}}}, {"quantity": "the polar phase's gap, in eV", "methods_and_checks": ["DFT, from structures that the learned potential PET-MAD proposed. Each semilocal functional has its own relaxations, and any other method is a single point on those of r²SCAN+rVV10. The gap counts a defect's level. The nearest checks against measurements follow. The HSE06 gap, against a film of Hf0.5Zr0.5O2: 6% too high on 1 value (mark 10%). This met our marks."], "members": [{"member": "HfO2", "r²SCAN+rVV10": 4.98, "r²SCAN": 4.98, "PBEsol": 4.38, "LDA": 4.37, "HSE06": 6.14, "G₀W₀@r²SCAN": 6.47}, {"member": "Hf0.75Zr0.25O2", "r²SCAN+rVV10": 4.68, "r²SCAN": 4.67, "PBEsol": 4.12, "LDA": 4.14, "HSE06": 5.82}, {"member": "Hf0.5Zr0.5O2", "r²SCAN+rVV10": 4.58, "r²SCAN": 4.58, "PBEsol": 4.03, "LDA": 4.05, "HSE06": 5.72}, {"member": "Hf0.25Zr0.75O2", "r²SCAN+rVV10": 4.49, "r²SCAN": 4.48, "PBEsol": 3.95, "LDA": 3.97, "HSE06": 5.62}, {"member": "ZrO2", "r²SCAN+rVV10": 4.4, "r²SCAN": 4.4, "PBEsol": 3.87, "LDA": 3.9, "HSE06": 5.52, "G₀W₀@r²SCAN": 5.76}], "agreement": {"margin": 0.03, "all methods": {"on_each_member's_sign": {"agree": 5, "disagree": 0}, "on_each_pair's_order": {"agree": 10, "disagree": 0}}, "r²SCAN against r²SCAN+rVV10": {"on_each_member's_sign": {"agree": 5, "disagree": 0}, "on_each_pair's_order": {"agree": 10, "disagree": 0}, "mean_difference": -0.004, "mean_absolute_difference_as_percent_of_the_mean_size": 0.1, "mean_absolute_difference_in_changes_between_members_as_percent_of_their_mean_size": 2.2}, "PBEsol against r²SCAN+rVV10": {"on_each_member's_sign": {"agree": 5, "disagree": 0}, "on_each_pair's_order": {"agree": 10, "disagree": 0}, "mean_difference": -0.556, "mean_absolute_difference_as_percent_of_the_mean_size": 12.0, "mean_absolute_difference_in_changes_between_members_as_percent_of_their_mean_size": 11.9}, "LDA against r²SCAN+rVV10": {"on_each_member's_sign": {"agree": 5, "disagree": 0}, "on_each_pair's_order": {"agree": 10, "disagree": 0}, "mean_difference": -0.54, "mean_absolute_difference_as_percent_of_the_mean_size": 11.7, "mean_absolute_difference_in_changes_between_members_as_percent_of_their_mean_size": 17.8}, "HSE06 against r²SCAN+rVV10": {"on_each_member's_sign": {"agree": 5, "disagree": 0}, "on_each_pair's_order": {"agree": 10, "disagree": 0}, "mean_difference": 1.14, "mean_absolute_difference_as_percent_of_the_mean_size": 24.6, "mean_absolute_difference_in_changes_between_members_as_percent_of_their_mean_size": 6.7}, "G₀W₀@r²SCAN against r²SCAN+rVV10": {"on_each_member's_sign": {"agree": 2, "disagree": 0}, "on_each_pair's_order": {"agree": 1, "disagree": 0}, "mean_difference": 1.42, "mean_absolute_difference_as_percent_of_the_mean_size": 30.4, "mean_absolute_difference_in_changes_between_members_as_percent_of_their_mean_size": 22.4}}}, {"quantity": "the barrier to uniform reversal by the tetragonal structure, in meV per formula unit", "methods_and_checks": ["DFT, from structures that the learned potential PET-MAD proposed. Each semilocal functional has its own relaxations, and any other method is a single point on those of r²SCAN+rVV10. A barrier is its top over the starting state, so it leaves out the larger climb from any lower structure on the way. Barriers have no measured values. The nearest checks against measurements follow, for r²SCAN+rVV10. The steepest slope of a uniform reversal's energy against its polarisation, on the route where it's least, against the coercive fields along c of (111) HfO2 films with Ce, Y or Zr: 7.7 times as large on 5 values (mark 50%). This missed our marks. Films switch by nuclei and moving walls."], "members": [{"member": "HfO2", "r²SCAN+rVV10": 85.6, "r²SCAN": 84.6, "PBEsol": 79.8, "LDA": 78.9, "HSE06": 80.2, "RPA@r²SCAN": 83.9}, {"member": "Hf0.75Zr0.25O2", "r²SCAN+rVV10": 73.4, "r²SCAN": 72.5, "PBEsol": 69.1, "LDA": 67.3, "HSE06": 69.7}, {"member": "Hf0.5Zr0.5O2", "r²SCAN+rVV10": 62.2, "r²SCAN": 61.1, "PBEsol": 59.2, "LDA": 56.9, "HSE06": 59.4}, {"member": "Hf0.25Zr0.75O2", "r²SCAN+rVV10": 51.6, "r²SCAN": 50.5, "PBEsol": 49.9, "LDA": 47.3, "HSE06": 49.8}, {"member": "ZrO2", "r²SCAN+rVV10": 42.2, "r²SCAN": 40.8, "PBEsol": 41.5, "LDA": 39.0, "HSE06": 41.1, "RPA@r²SCAN": 45.6}], "agreement": {"margin": 2.0, "all methods": {"on_each_member's_sign": {"agree": 5, "disagree": 0}, "on_each_pair's_order": {"agree": 10, "disagree": 0}}, "r²SCAN against r²SCAN+rVV10": {"on_each_member's_sign": {"agree": 5, "disagree": 0}, "on_each_pair's_order": {"agree": 10, "disagree": 0}, "mean_difference": -1.1, "mean_absolute_difference_as_percent_of_the_mean_size": 1.7, "mean_absolute_difference_in_changes_between_members_as_percent_of_their_mean_size": 1.0}, "PBEsol against r²SCAN+rVV10": {"on_each_member's_sign": {"agree": 5, "disagree": 0}, "on_each_pair's_order": {"agree": 10, "disagree": 0}, "mean_difference": -3.1, "mean_absolute_difference_as_percent_of_the_mean_size": 4.9, "mean_absolute_difference_in_changes_between_members_as_percent_of_their_mean_size": 11.8}, "LDA against r²SCAN+rVV10": {"on_each_member's_sign": {"agree": 5, "disagree": 0}, "on_each_pair's_order": {"agree": 10, "disagree": 0}, "mean_difference": -5.12, "mean_absolute_difference_as_percent_of_the_mean_size": 8.1, "mean_absolute_difference_in_changes_between_members_as_percent_of_their_mean_size": 8.1}, "HSE06 against r²SCAN+rVV10": {"on_each_member's_sign": {"agree": 5, "disagree": 0}, "on_each_pair's_order": {"agree": 10, "disagree": 0}, "mean_difference": -2.96, "mean_absolute_difference_as_percent_of_the_mean_size": 4.7, "mean_absolute_difference_in_changes_between_members_as_percent_of_their_mean_size": 9.7}, "RPA@r²SCAN against r²SCAN+rVV10": {"on_each_member's_sign": {"agree": 2, "disagree": 0}, "on_each_pair's_order": {"agree": 1, "disagree": 0}, "mean_difference": 0.85, "mean_absolute_difference_as_percent_of_the_mean_size": 4.0, "mean_absolute_difference_in_changes_between_members_as_percent_of_their_mean_size": 11.8}}}, {"quantity": "the barrier to uniform reversal across the cation planes, in meV per formula unit", "methods_and_checks": ["DFT, from structures that the learned potential PET-MAD proposed. Each semilocal functional has its own relaxations, and any other method is a single point on those of r²SCAN+rVV10. A barrier is its top over the starting state, so it leaves out the larger climb from any lower structure on the way. Barriers have no measured values. The nearest checks against measurements follow, for r²SCAN+rVV10. The steepest slope of a uniform reversal's energy against its polarisation, on the route where it's least, against the coercive fields along c of (111) HfO2 films with Ce, Y or Zr: 7.7 times as large on 5 values (mark 50%). This missed our marks. Films switch by nuclei and moving walls."], "members": [{"member": "HfO2", "r²SCAN+rVV10": 167.7, "r²SCAN": 182.0, "PBEsol": 170.5, "LDA": 166.2, "HSE06": 200.1, "RPA@r²SCAN": 180.2}, {"member": "Hf0.75Zr0.25O2", "r²SCAN+rVV10": 157.8, "r²SCAN": 171.6, "PBEsol": 161.3, "LDA": 157.1, "HSE06": 190.7}, {"member": "Hf0.5Zr0.5O2", "r²SCAN+rVV10": 148.2, "r²SCAN": 161.8, "PBEsol": 152.4, "LDA": 148.3, "HSE06": 181.5}, {"member": "Hf0.25Zr0.75O2", "r²SCAN+rVV10": 138.6, "r²SCAN": 152.0, "PBEsol": 143.6, "LDA": 139.5, "HSE06": 172.6}, {"member": "ZrO2", "r²SCAN+rVV10": 129.1, "r²SCAN": 142.4, "PBEsol": 134.8, "LDA": 130.7, "HSE06": 163.8, "RPA@r²SCAN": 144.0}], "agreement": {"margin": 2.0, "all methods": {"on_each_member's_sign": {"agree": 5, "disagree": 0}, "on_each_pair's_order": {"agree": 10, "disagree": 0}}, "r²SCAN against r²SCAN+rVV10": {"on_each_member's_sign": {"agree": 5, "disagree": 0}, "on_each_pair's_order": {"agree": 10, "disagree": 0}, "mean_difference": 13.7, "mean_absolute_difference_as_percent_of_the_mean_size": 9.2, "mean_absolute_difference_in_changes_between_members_as_percent_of_their_mean_size": 2.5}, "PBEsol against r²SCAN+rVV10": {"on_each_member's_sign": {"agree": 5, "disagree": 0}, "on_each_pair's_order": {"agree": 10, "disagree": 0}, "mean_difference": 4.24, "mean_absolute_difference_as_percent_of_the_mean_size": 2.9, "mean_absolute_difference_in_changes_between_members_as_percent_of_their_mean_size": 7.6}, "LDA against r²SCAN+rVV10": {"on_each_member's_sign": {"agree": 5, "disagree": 0}, "on_each_pair's_order": {"agree": 10, "disagree": 0}, "mean_difference": 0.08, "mean_absolute_difference_as_percent_of_the_mean_size": 0.6, "mean_absolute_difference_in_changes_between_members_as_percent_of_their_mean_size": 8.1}, "HSE06 against r²SCAN+rVV10": {"on_each_member's_sign": {"agree": 5, "disagree": 0}, "on_each_pair's_order": {"agree": 10, "disagree": 0}, "mean_difference": 33.5, "mean_absolute_difference_as_percent_of_the_mean_size": 22.6, "mean_absolute_difference_in_changes_between_members_as_percent_of_their_mean_size": 5.9}, "RPA@r²SCAN against r²SCAN+rVV10": {"on_each_member's_sign": {"agree": 2, "disagree": 0}, "on_each_pair's_order": {"agree": 1, "disagree": 0}, "mean_difference": 13.7, "mean_absolute_difference_as_percent_of_the_mean_size": 9.2, "mean_absolute_difference_in_changes_between_members_as_percent_of_their_mean_size": 6.2}}}, {"quantity": "the barrier on the lowest free path found, in meV per formula unit", "methods_and_checks": ["DFT, from structures that the learned potential PET-MAD proposed. Each semilocal functional has its own relaxations, and any other method is a single point on those of r²SCAN+rVV10. A barrier is its top over the starting state, so it leaves out the larger climb from any lower structure on the way. On a free path the rows of atoms needn't reverse in step, so its barrier depends on the cell's size. The main method is r²SCAN+rVV10. The other methods have only the saddle that is highest in the main one. Barriers have no measured values. The nearest checks against measurements follow, for r²SCAN+rVV10. The steepest slope of a uniform reversal's energy against its polarisation, on the route where it's least, against the coercive fields along c of (111) HfO2 films with Ce, Y or Zr: 7.7 times as large on 5 values (mark 50%). This missed our marks. Films switch by nuclei and moving walls."], "members": [{"member": "HfO2", "r²SCAN+rVV10": 60.9, "r²SCAN": 65.4, "PBEsol": 60.0, "LDA": 59.7}, {"member": "Hf0.75Zr0.25O2", "r²SCAN+rVV10": 58.7, "r²SCAN": 63.3, "PBEsol": 58.1, "LDA": 57.7}, {"member": "Hf0.5Zr0.5O2", "r²SCAN+rVV10": 56.8, "r²SCAN": 61.4, "PBEsol": 56.3, "LDA": 55.9}, {"member": "Hf0.25Zr0.75O2", "note": "Its rows are in step at its top.", "r²SCAN+rVV10": 51.1, "r²SCAN": 50.1, "PBEsol": 49.3, "LDA": 45.7, "HSE06": 49.4}, {"member": "ZrO2", "note": "Its rows are in step at its top.", "r²SCAN+rVV10": 42.2, "r²SCAN": 40.8, "PBEsol": 41.6, "LDA": 38.3, "HSE06": 40.9}]}, {"quantity": "the polarisation that reverses by the tetragonal structure, in μC/cm²", "methods_and_checks": ["DFT, from structures that the learned potential PET-MAD proposed. Each semilocal functional has its own relaxations, and any other method is a single point on those of r²SCAN+rVV10. The nearest checks against measurements follow, for r²SCAN+rVV10. The polarisation by the tetragonal route, against spontaneous ones inferred from Y-doped HfO2 films: 12% off on 3 values (mark 20%). This met our marks. That polarisation, against √3 times the remanent one of (111) HfO2 films with Ce, Y or Zr: 2.1 times as large on 5 values (mark 20%); the changes are 46% off; 2 of 2 go the right way. This missed our marks. A remanent value counts only the part of a film that is polar and switches."], "members": [{"member": "HfO2", "r²SCAN+rVV10": 53.9, "r²SCAN": 52.2, "PBEsol": 54.4, "LDA": 56.9}, {"member": "Hf0.75Zr0.25O2", "r²SCAN+rVV10": 53.8, "r²SCAN": 52.1, "PBEsol": 54.4, "LDA": 56.7}, {"member": "Hf0.5Zr0.5O2", "r²SCAN+rVV10": 53.8, "r²SCAN": 52.0, "PBEsol": 54.5, "LDA": 56.7}, {"member": "Hf0.25Zr0.75O2", "r²SCAN+rVV10": 53.7, "r²SCAN": 51.8, "PBEsol": 54.4, "LDA": 56.5}, {"member": "ZrO2", "r²SCAN+rVV10": 53.7, "r²SCAN": 51.7, "PBEsol": 54.5, "LDA": 56.4}], "agreement": {"margin": 0.3, "all methods": {"on_each_member's_sign": {"agree": 5, "disagree": 0}, "on_each_pair's_order": {"agree": 0, "disagree": 0, "too_close_to_tell": 10}}, "r²SCAN against r²SCAN+rVV10": {"on_each_member's_sign": {"agree": 5, "disagree": 0}, "on_each_pair's_order": {"agree": 0, "disagree": 0, "too_close_to_tell": 10}, "mean_difference": -1.82, "mean_absolute_difference_as_percent_of_the_mean_size": 3.4, "mean_absolute_difference_in_changes_between_members_as_percent_of_their_mean_size": null}, "PBEsol against r²SCAN+rVV10": {"on_each_member's_sign": {"agree": 5, "disagree": 0}, "on_each_pair's_order": {"agree": 0, "disagree": 0, "too_close_to_tell": 10}, "mean_difference": 0.66, "mean_absolute_difference_as_percent_of_the_mean_size": 1.2, "mean_absolute_difference_in_changes_between_members_as_percent_of_their_mean_size": null}, "LDA against r²SCAN+rVV10": {"on_each_member's_sign": {"agree": 5, "disagree": 0}, "on_each_pair's_order": {"agree": 0, "disagree": 0, "too_close_to_tell": 10}, "mean_difference": 2.86, "mean_absolute_difference_as_percent_of_the_mean_size": 5.3, "mean_absolute_difference_in_changes_between_members_as_percent_of_their_mean_size": null}}}, {"quantity": "the polarisation that reverses across the cation planes, in μC/cm²", "methods_and_checks": ["DFT, from structures that the learned potential PET-MAD proposed. Each semilocal functional has its own relaxations, and any other method is a single point on those of r²SCAN+rVV10. The nearest checks against measurements follow, for r²SCAN+rVV10. The polarisation by the tetragonal route, against spontaneous ones inferred from Y-doped HfO2 films: 12% off on 3 values (mark 20%). This met our marks. That polarisation, against √3 times the remanent one of (111) HfO2 films with Ce, Y or Zr: 2.1 times as large on 5 values (mark 20%); the changes are 46% off; 2 of 2 go the right way. This missed our marks. A remanent value counts only the part of a film that is polar and switches."], "members": [{"member": "HfO2", "r²SCAN+rVV10": 68.2, "r²SCAN": 69.3, "PBEsol": 67.7, "LDA": 67.4}, {"member": "Hf0.75Zr0.25O2", "r²SCAN": 68.9, "PBEsol": 67.3, "LDA": 67.1}, {"member": "Hf0.5Zr0.5O2", "r²SCAN+rVV10": 67.3, "r²SCAN": 68.5, "PBEsol": 67.0, "LDA": 66.7}, {"member": "Hf0.25Zr0.75O2", "r²SCAN+rVV10": 66.9, "r²SCAN": 68.2, "PBEsol": 66.6, "LDA": 66.4}, {"member": "ZrO2", "r²SCAN+rVV10": 66.5, "PBEsol": 66.2, "LDA": 66.1}]}]}